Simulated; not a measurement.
{"formula": "ZnTi0.375Ge0.625O3", "space_group": "R-3", "property": "random alloy", "of": {"alloy": "ZnTi1-xGexO3", "x": 0.625}, "method": {"name": "r²SCAN on a special quasirandom cell of 120 atoms, at 0 K and without the entropy of mixing; the gap is HSE06's without spin–orbit coupling, self-consistent on one k-point, plus what a dense mesh adds in the end members, and with degenerate band edges averaged", "program": "The DFT code, and icet 4.0 for the arrangement"}, "notes": ["The distances are means over each shared site's 6 nearest atoms.", "The TiO₂ on the hull lies 14 meV per atom below its usual form, which is in space group P4_2/mnm (COD 9001681).", "Coordinates of k are in the reciprocal axes of the conventional cell."], "caution": "Some of these results are doubtful; see the notes after them.", "values": {"band_gap_eV": 4.82, "band_gap_with_spin_orbit_eV": 4.82, "gap_type": null, "bowing_at_this_x_eV": null, "end_members_gaps_in_this_structure_eV": {"ZnTiO3": 4.77, "ZnGeO3": 4.42}, "mixing_energy_meV_per_atom": 14.2, "interaction_parameter_eV_per_shared_site": 0.303, "formation_energy_eV_per_atom": -2.079, "density_g_per_cm3": 5.85, "volume_Å3_per_atom": 10.03, "volume_above_vegards_law_percent": 0.1, "mean_nearest_neighbour_distances_Å": {"Ti–O": 1.97, "Ge–O": 1.91}}, "structure": {"cell": {"a": 5.011, "c": 13.835}, "sites": [["Zn", "6c", 0, 0, 0.135], [{"Ti": 0.375, "Ge": 0.625}, "6c", 0, 0, 0.3477], ["O", "18f", 0.0165, 0.3752, 0.9227]], "relaxed_in": "r²SCAN", "starting_structure": "one between the relaxed ZnTiO3 and ZnGeO3, both begun in the structure of ZnTiO3, which is a calculated one from the Materials Project"}, "ground_state": {"method": "r²SCAN", "program": "dft", "energy_above_hull_meV_per_atom": 33}, "notes_on_the_results": {"notes": ["The gap lies 0.3 eV above the line between the end members', and may be too wide by about as much, since so small a cell lacks the larger clusters that would narrow it.", "The conduction bottom has only 42% of its weight at Γ, unlike an end member's, so the gap counts as neither direct nor indirect. It may be narrower in a larger cell.", "The bowing has no value, since a band edge is unlike the end members'. Taken as they stand, the gaps would give −0.29 eV.", "That figure is of the gap from near k = (0.13, 0.11, 0.35) to Γ, which is 5.23 eV in ZnTiO3 and 4.47 in ZnGeO3.", "Among measured and predicted phases the hull is of Zn2GeO4 (P4_122), TiO2 (I4_1/amd) and GeO2 (P4_2/mnm), and lies 19 meV per atom below the end members in this structure, from which the mixing energy is taken.", "The structure is the supercell's average, in ZnTiO3's symmetry, and the atoms lie up to 0.08 Å from its sites. A learned potential took the relaxation's first steps, and DFT finished it.", "The formation energy is relative to hcp Zn, diamond Ge, ω-Ti (lower in r²SCAN than its usual form) and O₂ molecules.", "The Zn₂GeO₄ on the hull lies 8 meV per atom below a measured form, which is in space group R-3 (COD 9014631)."], "on_the_method": {"known_error": "In our tests on 35 oxides of early transition metals to which it gave over 4 eV, HSE06's gap was always wider than the measured one, mostly an edge of absorption, by 1.0 eV on average."}}, "run_times": {"this_property": ["r²SCAN single point, 2 runs (10 atoms): 6 s (432 k-points) and 9 s (98 k-points, spin-polarised) on 4 vCPUs (Intel Xeon).", "r²SCAN relaxation (10 atoms, 98 k-points, 5 steps): 7 s on 4 vCPUs (Intel Xeon 6975P-C).", "r²SCAN single point with band energies, 3 runs (10 atoms, 98 k-points): from 5 s (bands at 30 k-points) to 11 s (bands at 31 k-points) on 4 vCPUs (Intel Xeon), summing to 23 s.", "The learned potential PET-MAD, first guess at the structure, which DFT may not use (10 atoms): 11 s on 4 vCPUs (AMD EPYC).", "r²SCAN single point, 5 runs (10 atoms): from 8 s (98 k-points, spin-polarised) to 10 s (96 k-points) on 4 vCPUs (AMD EPYC), summing to 46 s.", "r²SCAN relaxation, 3 runs (10 atoms): from 7 s (4×4×4 k-mesh, 2 steps) to 10 s (98 k-points, 6 steps) on 4 vCPUs (AMD EPYC), summing to 27 s.", "r²SCAN relaxation (120 atoms, 2×2×2 k-mesh, 4 steps): 59 s on 16 vCPUs (AMD EPYC).", "r²SCAN single point with band energies, 5 runs (10 atoms): from 5 s (98 k-points, bands at 19 k-points) to 13 s (98 k-points, bands at 139 k-points) on 4 vCPUs (AMD EPYC), summing to 38 s.", "r²SCAN single point with band energies (120 atoms, 1 k-point, bands at 13 k-points): 47 s on 16 vCPUs (AMD EPYC).", "The learned potential PET-MAD, relaxations of the shaken end members, with the choice of their supercell (120 atoms): 60 s on 4 vCPUs (AMD EPYC).", "HSE06 single point with band energies, 4 runs (10 atoms, bands at 5 k-points): from 11 s (4×4×4 k-mesh) to 14 s (12 k-points) on 16 vCPUs (AMD EPYC), summing to 51 s.", "icet and the learned potential PET-MAD, search for a special quasirandom structure, and its relaxation to start DFT from (120 atoms): 94 s on 4 vCPUs (AMD EPYC).", "r²SCAN+SOC single point with band energies, 2 runs (10 atoms, 12 k-points, bands at 5 k-points): 12 s each on 4 vCPUs (AMD EPYC).", "HSE06 single point with unfolded bands (120 atoms, 1 k-point, bands at 5 k-points): 35 min on 16 vCPUs (AMD EPYC).", "Together these used 10 vCPU-hours.", "Its runs, timed or not, include those on its pure end members."]}}